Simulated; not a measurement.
{"formula": "BaGdAuSe2S", "space_group": "Cmcm", "property": "band gap", "method": {"name": "HSE06, without phonons or spin–orbit coupling, but for the values that name the coupling", "program": "dft", "known_error": "In our tests on 150 semiconductors to which it gave 1 to 4 eV, HSE06 missed the measured gap by 0.3 eV on average, and was up to about 1 eV too narrow in ionic ones."}, "notes": ["Whether the gap is direct is judged in the zone of the magnetic cell, which is twice as large as the crystal's primitive cell and folds its bands.", "That is with the moments along c, and is only an estimate, since a magnet's band edges may be other states in the two methods.", "The remaining notes are on the crystal's structure and ground state.", "r²SCAN+rVV10 can choose the wrong magnetic order, or give one to a crystal that really has none."], "structure": {"cell": {"a": 4.198, "b": 13.956, "c": 10.474}, "sites": [["Ba", "4c", 0, 0.2583, 0.25], ["Gd", "4a", 0, 0, 0], ["Au", "4c", 0, 0.5308, 0.25], ["Se", "8f", 0, 0.3584, 0.551], ["S", "4c", 0, 0.9261, 0.25]], "relaxed_in": "r²SCAN+rVV10", "starting_structure": "a calculated one from the Open Quantum Materials Database"}, "values": {"band_gap_eV": 1.97, "gap_type": "indirect", "least_direct_gap_eV": 2.33, "band_gap_with_spin_orbit_eV": 1.95}, "ground_state": {"method": "r²SCAN+rVV10", "program": "dft", "energy_above_hull_meV_per_atom": 13, "band_gap_eV": 1.54, "band_gap_with_spin_orbit_eV": 1.52, "magnetic_order": "antiferromagnetic"}, "notes_on_the_results": {"notes": ["The gap with spin–orbit coupling is HSE06's, less the 0.02 eV that the coupling takes from the gap in r²SCAN+rVV10 on this structure."]}, "run_times": {"this_property": ["HSE06 single point with band energies (24 atoms, 12 k-points, bands at 7 k-points, spin-polarised): 70 s on 32 vCPUs (AMD EPYC).", "PBEsol+U single point (24 atoms, 4 k-points, spin-polarised): 15 s on 4 vCPUs (Intel Xeon).", "HSE06 single point (24 atoms, 12 k-points, spin-polarised): 36 s on 32 vCPUs (Intel Xeon).", "Together these used 58 vCPU-minutes."]}}